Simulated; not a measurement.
{"formula": "KNaFeCl4", "space_group": "P2_1", "property": "refractive index and optical absorption", "method": {"name": "r²SCAN+U+rVV10 by independent particles, moved to HSE06's gap, without excitons, local fields, phonons or spin–orbit coupling", "program": "dft", "known_error": "We have no test on magnets, and in our tests on 54 other crystals with direct gaps over 1.2 eV, it missed the refractive index measured below the gap by 3% on average."}, "notes": ["In a magnet one shift for all transitions is crude, and those within an ion's own shell, which colour many such crystals, are missing.", "The onsets share the error of HSE06's gap. In our tests on 44 magnetic insulators of 3d metals, HSE06 missed the measured gap, mostly an edge of absorption, by 0.7 eV on average, and was usually too wide.", "The remaining notes are on the crystal's structure and ground state.", "In our tests on five chlorides and bromides, the gap in r²SCAN with a U was up to 1.5 eV too narrow.", "r²SCAN+U+rVV10 can choose the wrong magnetic order, or give one to a crystal that really has none.", "With a U, an order of the d orbitals can distort a crystal far more than it really does."], "caution": "Some of these results are doubtful; see the notes after them.", "values": {"refractive_index_at_long_wavelengths": 1.65, "electronic_permittivity": 2.74, "refractive_index_at_589_nm": 1.68, "refractive_index_at_589_nm_by_polarisation": {"at 3° from c": 1.67, "along b": 1.68, "nearly perpendicular to the bc plane": 1.69}, "birefringence_at_long_wavelengths": 0.014, "birefringence_at_589_nm": 0.015, "abbe_number": 38, "onset_of_direct_absorption_at_1_per_μm_eV": 4.08, "onset_above_band_gap_eV": 0.31, "onset_of_direct_absorption_at_10_per_μm_eV": 5.49, "direct_absorption_at_589_nm_per_μm": 0, "efficiency_of_an_ideal_solar_cell_0.5_μm_thick_by_direct_absorption_percent": 0.0}, "structure": {"cell": {"a": 6.792, "b": 6.832, "c": 8.133, "beta": 107.31}, "sites": [["K", "2a", 0.2494, 0, 0.0607], ["Na", "2a", 0.2187, 0.0008, 0.5559], ["Fe", "2a", 0.2443, 0.4836, 0.3288], ["Cl", "2a", 0.0087, 0.7357, 0.2735], ["Cl", "2a", 0.0117, 0.7354, 0.732], ["Cl", "2a", 0.4322, 0.4413, 0.136], ["Cl", "2a", 0.4656, 0.3688, 0.5858]], "relaxed_in": "r²SCAN+U+rVV10 (U = 2.5 eV on Fe)", "starting_structure": "a calculated one from the Alexandria database"}, "ground_state": {"method": "r²SCAN+U+rVV10", "program": "dft", "energy_above_hull_meV_per_atom": 67, "magnetic_order": "antiferromagnetic"}, "notes_on_the_results": {"notes": ["Every transition is moved up by 0.70 eV, which makes the least direct gap 3.76 eV, as in HSE06. That is also its band gap.", "The transition across r²SCAN+U+rVV10's least direct gap, at Γ, is forbidden or nearly so: its Kane energy 2|p|²/m is under 0.01 eV. The first transition at that point whose mean Kane energy is 1 eV or more lies 2.48 eV higher.", "Direct absorption that is under 1 per μm, but can still matter in a thick piece, begins at the least direct gap of 3.76 eV.", "Some polarisation reaches 1 per μm at 4.07 eV, but from 4.31 to 4.93 eV none does, and only at 5.08 eV do they all. The first polarisation lies nearly perpendicular to the ab plane and the last along b, 90° apart. In between, the strongest absorption falls back to 0.00 per μm, at 4.46 eV.", "Up to 11 eV, the mean ε₂, smoothed by 0.1 eV, has peaks of 0.14 at 4.2 eV and 0.90 at 5.9 eV.", "A weaker band lies below the main absorption, and the onset at 1 per μm may be either's.", "The remaining notes are on the crystal's structure and ground state.", "The crystal's relaxation moved far from the starting structure.", "The crystal's relaxation began in space group P2_1/m with 14 atoms in the primitive cell, and didn't keep that symmetry."]}, "run_times": {"this_property": ["HSE06 single point with band energies (14 atoms, 20 k-points, bands at 7 k-points, spin-polarised): 89 s on 16 vCPUs (Intel Xeon).", "r²SCAN+U+rVV10 single point with independent-particle optics (14 atoms, 120 k-points, 60-point k-mesh for the optics, 138 bands, k·p interpolation between the k-points, spin-polarised): 1.9 min on 16 vCPUs (Intel Xeon).", "r²SCAN+U+rVV10 single point with independent-particle optics (14 atoms, 120 k-points, 1 k-point for the optics, 39 empty bands, spin-polarised): 3.2 min on 16 vCPUs (Intel Xeon).", "Together these used 1.8 vCPU-hours."]}}